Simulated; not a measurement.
{"formula": "BaCo12B6", "space_group": "R-3m", "property": "magnetocrystalline anisotropy and orbital moments", "method": {"name": "r²SCAN with spin–orbit coupling, in the projected form, by second variation, summed by tetrahedra, without the spins' canting", "program": "dft", "known_error": "On 20 ferromagnetic metals in our tests, given their measured structures and orders, it had the measured easy direction for 16 and the anisotropy constant within a factor of two for 10, but another order can reverse its sign. r²SCAN has no unique form for spins that can tilt. On 60 random magnets with small cells, in the DFT code but with smearing, older PAW data and coarser k-meshes, the spin–orbit part in its multicollinear form, which we trust less, differed from the projected form's by a median of 21%, and had the other sign for 6."}, "notes": ["The anisotropy field is 2K/M, the magnetic hardness is √(K/μ₀M²), and the bound on the energy product is for a coercivity as large as that field.", "The anisotropy is for 0 K, and includes the dipolar energy. We haven't tested the orbital moments against measurements.", "An element's sites are numbered as they come in the structure.", "The remaining notes are on the crystal's structure and ground state.", "r²SCAN puts the magnetic metals Cr, Fe and Co too low in energy beside many of their compounds, so one that has been made can seem unstable, most of all where that element is among its competing phases.", "r²SCAN can give a metal moments that are too large, or that the real one lacks, and can choose the wrong order."], "structure": {"cell": {"a": 9.502, "c": 7.466}, "sites": [["Ba", "3a", 0, 0, 0], ["Co", "18g", 0.3655, 0, 0.5], ["Co", "18h", 0.0936, 0.9064, 0.3749], ["B", "18h", 0.1449, 0.8551, 0.6272]], "relaxed_in": "r²SCAN", "starting_structure": "a guess, made by putting other elements into another crystal's structure, and relaxing or resizing it with learned potentials"}, "values": {"anisotropy_constant_MJ_per_m3": 0.77, "anisotropy_energy_meV_per_magnetic_atom": 0.078, "easy_axis": "c", "direction_is_clear_of_the_k_point_error": true, "anisotropy_field_T": 3.2, "magnetic_hardness_parameter": 1.63, "bound_on_the_energy_product_kJ_per_m3": 73, "spin_magnetisation_T": 0.6, "orbital_moments_μB": {"spins along c": {"Co1": 0.027, "Co2": 0.055}, "spins along a": {"Co1": 0.016, "Co2": 0.056}}}, "ground_state": {"method": "r²SCAN", "program": "dft", "energy_above_hull_meV_per_atom": 53, "magnetic_order": "ferromagnetic"}, "notes_on_the_results": {"notes": ["Spin–orbit coupling is added to the collinear state by second variation. In r²SCAN the spin moments within atomic spheres are Ba −0.06, Co1 0.55, Co2 1.36, B −0.08 μB.", "The easy axis is c. Spins at right angles to it, along a, cost 0.078 meV per magnetic atom more, so K = 0.77 MJ/m³, to within about 0.11 from the k-points and how they are summed.", "In meV per magnetic atom, the energy along a less that along c is made of +0.059 from spin–orbit coupling in second variation with smearing, +0.022 from removing the smearing and −0.003 from the dipolar fields between the atoms (without a sample's shape). Half the change in each element's spin–orbit energy is Ba +0.011, Co +0.045, B +0.000. That splits what two elements cause together equally between them, and would add up to the first part if second order were exact.", "Orbital moments are means over a site's atoms, projected on orthogonalised (Löwdin) atomic orbitals, in second variation, and positive where parallel to the atom's spin.", "The dipolar part is summed over the spin density of the run without spin–orbit coupling. It leaves out each atom's field on itself, taking an atom to be all the points that lie nearest to it. With touching spheres as the atoms, it would be −0.002 meV per magnetic atom, in place of −0.003.", "In its projected form, r²SCAN sees the spin density only along the direction that is being tested, so a tilt of the spins away from that direction has no exchange field. Symmetry lets the spins cant when they lie along some of these directions. The projected form leaves out the energy of that canting, which can exceed the whole anisotropy, and reverse its sign.", "The finest k-mesh has 5,832 points. The directions' energies are summed on it by tetrahedra, which have no smearing but converge more slowly with the k-mesh. The density, the spin and orbital moments and the elements' shares have a Gaussian smearing of 0.1 eV. The PAW data and the cutoff, of 561 eV, are the defaults of the DFT code."]}, "run_times": {"this_property": ["r²SCAN single point (19 atoms, 6×6×6 k-mesh, spin-polarised): 45 s on 8 vCPUs (Intel Xeon).", "NumPy and SciPy, dipolar sum over the spin density: 12 s on 8 vCPUs (Intel Xeon).", "r²SCAN single point with force-theorem magnetic anisotropy, continued from the converged state, 2 runs (19 atoms, 6×6×6 k-mesh, spin-polarised): 8.0 min (12×12×12 k-mesh for the non-self-consistent bands) and 20 min (18×18×18 k-mesh for the non-self-consistent bands) on 8 vCPUs (Intel Xeon).", "Together these used 3.8 vCPU-hours."]}}